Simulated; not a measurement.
{"material": "amorphous SiO₂/largely crystalline HfO₂ with an oxide layer of Sc, at 10.9×10¹⁴ cations/cm²", "family": "thinner and thicker dipole layers between amorphous silica and largely crystalline hafnia", "design": {"dopant": "Sc", "codopant": null, "share": 50, "cations": 12}, "added_cations_1e14_per_cm2": {"Sc": 10.88}, "method": "Learned potentials made this structure. NEP89 quenched the two films, and PET-MAD relaxed them, and then, with every mass set to 25 u, melted the middle of the stack at 5000 K, held it at 3200 K for 4.5 ps, cooled it to 1400 K in 9 ps and then to 100 K, and relaxed it. r²SCAN at 500 eV (PAW, Γ point, dipole correction) then relaxed it for up to 12 steps, towards 0.12 eV/Å. Atoms tagged 0 stayed where the potentials put them, and those tagged 2 moved as one body. The undoped stacks' and crystalline oxides' values were calculated beforehand in the DFT code, with the same PAW files. A threshold shift is the vacuum step of a blank, which is the same stack with a layer of HfO₂, less this stack's. The blank's layer has as many cations as this one. What HSE06 adds to the blank is taken from a blank with eight. No cell was tested for whether bonds still join the silica to the hafnia.", "check_against_measurements": "At this dose the method failed its check. With La, Al and Y, mean shifts from the blank were 0.37 V off, where predicting no shift gives 0.29, though the three came out in the measured order. From the stack with no layer, which wasn't the check's zero, they were 0.20 V off. The measured values were interpolated or scaled from other doses, and the other elements and quantities are unchecked at this one. Measured with Sc alone, in other stacks: −0.05 V for a whole film of its oxide, with fixed charge taken out (Adachi et al., ECS Transactions 11(4), 157, 2007).", "limits": "There is no silicon channel, gate metal or fixed charge, and the layer was put at the interface by hand. The potentials have no explicit long-range electrostatics. PET-MAD's energies favour large dipoles more than r²SCAN's do, so it probably exaggerates differences between layers. The slab's free faces can set its gap. The melt's height is fixed by an assumed volume for each oxide, which the added thickness mostly repeats.", "note": "This is one small glass. Its step scatters from glass to glass by 0.6 to 1.2 V, depending on the layer, so only the mean of many is a prediction. A state's shares are as the DFT code divides it among the atoms, and another division would give other shares.", "zero_of_the_shifts": "The blank only adds HfO₂ to HfO₂, which should shift nothing, yet its vacuum step lies 0.41 ± 0.05 V from that of the stack with no layer, for an unknown cause. So the zero of these shifts is unsure by about that much, and those from the blank were mostly more negative than the measured ones. This layer's mean shift is negative from the blank and positive from the stack with no layer, so the calculation doesn't show which way it moves a threshold.", "threshold_shift_of_all_cells_V": {"mean": -0.152, "standard_error": 0.078, "cells": 127, "mean_from_the_stack_with_no_layer": 0.263}, "r2SCAN": {"vacuum_step_hafnia_less_silica_eV": -0.954, "slab_gap_eV": 4.229, "highest_filled_state_shares": {"Si": 0.0, "O": 0.95, "Hf": 0.04, "Sc": 0.0}, "lowest_empty_state_shares": {"Si": 0.01, "O": 0.29, "Hf": 0.11, "Sc": 0.58}, "threshold_shift_V": -0.981, "largest_force_left_eV_per_angstrom": 0.107, "dopants": {"Sc": {"effective_coordination_number": 4.64, "oxygen_bond_angstrom": 2.047, "share_of_its_oxygens_on_Si": 0.54, "share_of_its_oxygens_on_Hf": 0.43}}, "Si_O_Si_bridges": 37, "oxygens_on_one_Si": 22, "O_O_bonds": 0}, "structure_from_the_learned_potentials": {"cell_angstrom": [10.5, 10.5, 30.0], "elements": "Si O Si Si Si O O Si O O Si O O O O O Si O Si O O O O Si O Si Si O O O O Si O O O Si Si Si O O O Si Si Si Si O Si O O O O O O Si O O Si O O O O O O O O O Si O O Si O O Hf Hf O O O O Hf O Hf O O O O O O O Hf O O O O Hf Hf O O O Hf Hf O O Hf Hf O O O Hf O O O O O O O Hf Hf O Hf O O O O O O O O Hf O Hf O Hf Hf O O Hf O Hf O Hf O Hf Hf O O O O O O Sc O Sc O Sc O O O Sc O Sc O Sc Sc Sc Sc O Sc O O O O Sc O Sc", "tags": "000101000001100001110101011000110100001110110110101011000011010011101011212221211122111211212222122122212211221122212211112211121211211221221111111111111111111111111111111111", "positions_angstrom": [[4.517, 4.554, 6.301], [3.075, 4.313, 6.995], [4.161, 9.939, 6.319], [6.075, 7.235, 13.808], [8.043, 7.101, 6.384], [4.27, 0.502, 10.335], [4.951, 3.144, 5.645], [3.866, 0.668, 8.799], [1.1, 3.578, 8.661], [8.564, 9.489, 8.75], [5.426, 1.963, 6.662], [7.172, 2.865, 11.881], [5.111, 8.471, 13.429], [9.339, 2.092, 8.39], [1.422, 2.11, 6.554], [8.844, 5.83, 5.788], [1.598, 0.598, 7.135], [3.745, 0.89, 16.577], [4.112, 1.11, 11.851], [6.696, 8.769, 10.612], [9.036, 8.365, 6.446], [4.477, 4.775, 11.586], [6.899, 2.22, 7.227], [7.34, 8.71, 15.83], [2.257, 0.732, 8.613], [5.217, 6.143, 11.165], [8.095, 9.522, 10.328], [7.51, 6.721, 7.882], [4.508, 1.939, 8.016], [8.569, 0.456, 6.493], [8.035, 0.605, 13.208], [10.326, 8.025, 12.207], [5.689, 4.797, 7.408], [10.356, 6.525, 11.67], [2.621, 10.382, 6.099], [6.006, 6.187, 8.181], [9.541, 4.578, 6.503], [8.461, 1.982, 7.008], [1.274, 8.768, 12.087], [5.96, 5.885, 9.764], [9.224, 8.903, 11.381], [9.264, 9.726, 7.283], [3.68, 3.967, 12.716], [1.822, 9.834, 13.196], [1.624, 3.633, 7.108], [5.767, 9.074, 16.016], [7.232, 1.275, 12.022], [5.227, 0.574, 5.847], [6.387, 6.321, 12.401], [0.638, 4.596, 6.244], [3.44, 2.525, 11.979], [5.017, 7.252, 7.46], [9.83, 4.248, 13.213], [4.854, 1.961, 17.118], [9.304, 4.631, 8.137], [4.519, 5.859, 5.31], [5.155, 7.275, 5.833], [0.322, 10.137, 7.327], [7.456, 7.88, 14.407], [3.246, 10.428, 12.523], [6.736, 7.377, 5.449], [6.02, 5.214, 17.277], [4.384, 8.617, 5.412], [4.37, 9.854, 7.958], [7.506, 4.357, 14.334], [9.878, 3.73, 10.585], [10.491, 7.182, 15.297], [8.979, 3.137, 5.986], [0.736, 0.449, 13.512], [10.008, 3.449, 9.022], [4.369, 3.818, 14.163], [2.236, 4.578, 13.092], [3.604, 2.948, 23.169], [1.757, 6.752, 20.503], [8.848, 1.537, 22.684], [3.607, 1.575, 24.644], [1.857, 4.066, 22.867], [10.462, 0.754, 17.251], [0.106, 2.951, 23.165], [1.19, 3.416, 15.949], [8.455, 1.74, 17.132], [0.175, 5.465, 20.952], [5.353, 1.537, 22.683], [3.602, 6.835, 24.615], [3.624, 2.696, 21.02], [0.171, 8.002, 21.076], [5.364, 7.841, 18.952], [1.86, 9.322, 22.855], [5.199, 6.667, 20.594], [0.266, 8.178, 16.585], [7.105, 4.396, 24.688], [5.884, 5.03, 19.819], [3.602, 4.393, 24.69], [0.108, 8.206, 23.136], [5.353, 5.544, 24.253], [8.853, 4.063, 22.873], [9.144, 2.642, 18.92], [3.611, 9.632, 24.674], [8.858, 0.281, 24.261], [0.051, 9.765, 18.655], [5.353, 4.063, 22.878], [0.107, 4.396, 24.682], [7.108, 8.202, 23.14], [1.909, 7.088, 17.31], [0.104, 6.835, 24.607], [5.35, 6.79, 22.661], [3.538, 7.961, 20.978], [9.078, 6.886, 20.561], [5.362, 9.32, 22.858], [1.857, 6.795, 22.657], [6.353, 1.971, 16.513], [5.416, 6.297, 14.962], [7.102, 1.578, 24.645], [0.109, 9.633, 24.674], [0.107, 1.577, 24.635], [8.705, 1.426, 20.531], [3.609, 8.203, 23.137], [7.102, 6.836, 24.616], [0.021, 4.116, 19.458], [3.442, 5.64, 19.928], [9.419, 6.041, 15.751], [1.666, 2.915, 18.887], [8.849, 6.792, 22.658], [7.112, 9.632, 24.679], [7.044, 2.559, 21.006], [3.476, 5.757, 17.092], [0.02, 0.297, 20.33], [1.856, 5.544, 24.246], [1.106, 5.77, 18.616], [7.102, 2.949, 23.171], [0.111, 2.76, 21.04], [7.05, 9.252, 19.364], [8.855, 5.543, 24.248], [8.388, 3.8, 16.822], [7.115, 7.7, 20.907], [5.36, 0.281, 24.262], [1.861, 1.539, 22.682], [4.46, 4.466, 18.58], [8.857, 9.32, 22.856], [1.86, 0.281, 24.26], [8.289, 0.287, 18.663], [1.95, 1.508, 20.497], [5.305, 1.357, 20.568], [9.011, 8.386, 19.161], [2.05, 0.3, 18.708], [9.254, 1.981, 15.305], [7.109, 0.002, 20.897], [10.124, 7.997, 13.903], [2.349, 9.163, 14.554], [5.017, 9.044, 11.53], [3.555, 0.205, 20.776], [1.68, 1.783, 17.215], [3.48, 8.416, 17.058], [8.084, 5.687, 17.364], [4.214, 7.362, 11.059], [5.39, 10.416, 18.985], [1.438, 6.342, 15.353], [2.638, 4.564, 15.383], [5.621, 0.812, 12.346], [7.979, 4.488, 12.474], [7.379, 7.622, 17.066], [9.591, 3.953, 15.173], [5.208, 7.164, 16.945], [0.573, 4.735, 11.854], [9.464, 0.263, 14.403], [1.675, 8.274, 19.004], [3.94, 9.636, 15.524], [8.868, 5.456, 19.149], [4.915, 2.404, 18.722], [8.322, 9.96, 15.95], [4.112, 3.38, 16.665], [3.589, 9.396, 19.268], [7.77, 0.598, 10.643], [5.953, 4.194, 15.456]]}, "structure_after_r2SCAN": {"cell_angstrom": [10.5, 10.5, 30.0], "elements": "Si O Si Si Si O O Si O O Si O O O O O Si O Si O O O O Si O Si Si O O O O Si O O O Si Si Si O O O Si Si Si Si O Si O O O O O O Si O O Si O O O O O O O O O Si O O Si O O Hf Hf O O O O Hf O Hf O O O O O O O Hf O O O O Hf Hf O O O Hf Hf O O Hf Hf O O O Hf O O O O O O O Hf Hf O Hf O O O O O O O O Hf O Hf O Hf Hf O O Hf O Hf O Hf O Hf Hf O O O O O O Sc O Sc O Sc O O O Sc O Sc O Sc Sc Sc Sc O Sc O O O O Sc O Sc", "tags": "000101000001100001110101011000110100001110110110101011000011010011101011212221211122111211212222122122212211221122212211112211121211211221221111111111111111111111111111111111", "positions_angstrom": [[4.517, 4.554, 6.301], [3.075, 4.313, 6.995], [4.161, 9.939, 6.319], [5.979, 7.321, 13.72], [8.043, 7.101, 6.384], [4.225, 0.502, 10.344], [4.951, 3.144, 5.645], [3.866, 0.668, 8.799], [1.1, 3.578, 8.661], [8.564, 9.489, 8.75], [5.426, 1.963, 6.662], [7.091, 3.001, 11.684], [4.993, 8.525, 13.318], [9.339, 2.092, 8.39], [1.422, 2.11, 6.554], [8.844, 5.83, 5.788], [1.598, 0.598, 7.135], [3.662, 0.996, 16.479], [4.088, 1.199, 11.836], [6.683, 8.805, 10.599], [9.036, 8.365, 6.446], [4.327, 4.887, 11.487], [6.899, 2.22, 7.227], [7.257, 8.81, 15.707], [2.257, 0.732, 8.613], [5.144, 6.208, 11.09], [8.062, 9.59, 10.305], [7.51, 6.721, 7.882], [4.508, 1.939, 8.016], [8.569, 0.456, 6.493], [8.027, 0.821, 13.088], [10.334, 8.14, 12.116], [5.689, 4.797, 7.408], [10.401, 6.674, 11.5], [2.621, 10.382, 6.099], [6.006, 6.187, 8.181], [9.541, 4.578, 6.503], [8.461, 1.982, 7.008], [1.267, 8.916, 12.015], [5.969, 5.885, 9.754], [9.204, 9.046, 11.368], [9.264, 9.726, 7.283], [3.581, 4.04, 12.615], [1.766, 9.974, 13.15], [1.624, 3.633, 7.108], [5.683, 9.18, 15.89], [7.182, 1.42, 11.898], [5.227, 0.574, 5.847], [6.284, 6.374, 12.342], [0.638, 4.596, 6.244], [3.384, 2.604, 11.857], [5.017, 7.252, 7.46], [9.728, 4.494, 13.141], [4.788, 2.042, 17.032], [9.304, 4.631, 8.137], [4.519, 5.859, 5.31], [5.155, 7.275, 5.833], [0.322, 10.137, 7.327], [7.366, 7.98, 14.281], [3.233, 10.557, 12.576], [6.736, 7.377, 5.449], [5.964, 5.315, 17.185], [4.384, 8.617, 5.412], [4.37, 9.854, 7.958], [7.408, 4.368, 14.25], [9.863, 3.736, 10.576], [10.424, 7.255, 15.19], [8.979, 3.137, 5.986], [0.688, 0.608, 13.413], [10.008, 3.449, 9.022], [4.302, 3.907, 14.04], [2.136, 4.622, 13.023], [3.484, 3.002, 23.059], [1.647, 6.816, 20.398], [8.727, 1.591, 22.573], [3.486, 1.63, 24.533], [1.736, 4.12, 22.756], [10.368, 0.809, 17.144], [-0.015, 3.005, 23.054], [1.146, 3.486, 15.853], [8.385, 1.831, 17.036], [0.07, 5.527, 20.844], [5.232, 1.591, 22.573], [3.482, 6.889, 24.504], [3.501, 2.772, 20.903], [0.06, 8.066, 20.956], [5.273, 7.919, 18.84], [1.739, 9.376, 22.745], [5.094, 6.748, 20.484], [0.184, 8.242, 16.488], [6.984, 4.45, 24.577], [5.78, 5.103, 19.733], [3.481, 4.447, 24.579], [-0.013, 8.26, 23.025], [5.232, 5.598, 24.142], [8.732, 4.117, 22.762], [9.027, 2.705, 18.833], [3.49, 9.686, 24.563], [8.737, 0.335, 24.15], [-0.053, 9.814, 18.551], [5.232, 4.118, 22.767], [-0.014, 4.45, 24.572], [6.987, 8.256, 23.029], [1.827, 7.152, 17.214], [-0.017, 6.89, 24.497], [5.23, 6.845, 22.551], [3.425, 8.026, 20.874], [8.964, 6.954, 20.456], [5.241, 9.374, 22.748], [1.736, 6.849, 22.546], [6.303, 2.02, 16.474], [5.34, 6.385, 14.879], [6.981, 1.632, 24.534], [-0.012, 9.687, 24.563], [-0.014, 1.631, 24.524], [8.59, 1.481, 20.425], [3.488, 8.257, 23.026], [6.981, 6.89, 24.505], [-0.098, 4.189, 19.352], [3.34, 5.746, 19.773], [9.329, 6.138, 15.624], [1.534, 2.97, 18.777], [8.728, 6.846, 22.547], [6.991, 9.686, 24.568], [6.924, 2.616, 20.883], [3.405, 5.838, 16.973], [-0.087, 0.361, 20.208], [1.736, 5.598, 24.135], [1.0, 5.825, 18.492], [6.981, 3.003, 23.06], [-0.003, 2.822, 20.933], [6.947, 9.325, 19.249], [8.734, 5.597, 24.138], [8.386, 3.901, 16.744], [7.001, 7.772, 20.797], [5.239, 0.335, 24.152], [1.74, 1.593, 22.571], [4.38, 4.552, 18.476], [8.736, 9.375, 22.746], [1.74, 0.336, 24.149], [8.196, 0.348, 18.546], [1.83, 1.578, 20.384], [5.19, 1.428, 20.462], [8.901, 8.443, 19.05], [1.954, 0.363, 18.597], [9.205, 2.084, 15.218], [7.013, 0.053, 20.788], [10.091, 8.063, 13.792], [2.211, 9.282, 14.525], [4.962, 9.116, 11.427], [3.441, 0.275, 20.67], [1.585, 1.828, 17.11], [3.395, 8.495, 16.96], [8.013, 5.782, 17.25], [4.179, 7.448, 10.89], [5.287, 10.501, 18.876], [1.363, 6.406, 15.256], [2.574, 4.643, 15.285], [5.6, 0.948, 12.309], [7.868, 4.599, 12.408], [7.295, 7.732, 16.946], [9.554, 4.041, 15.082], [5.126, 7.263, 16.854], [0.503, 4.851, 11.784], [9.414, 0.387, 14.296], [1.582, 8.336, 18.899], [3.842, 9.732, 15.451], [8.758, 5.531, 19.046], [4.79, 2.491, 18.629], [8.251, 10.049, 15.794], [4.104, 3.478, 16.541], [3.479, 9.471, 19.164], [7.675, 0.666, 10.542], [5.846, 4.313, 15.359]]}, "run_times": ["melt and quench of 2 cells with the learned potential PET-MAD, 64 runs (174 atoms): 2,165 to 7,647 s each on 4 vCPUs (AMD EPYC, Intel Xeon).", "r²SCAN relaxation, 128 runs (174 atoms): 92 to 1,336 s each on 16 vCPUs (AMD EPYC, Intel Xeon).", "HSE06 single point, 4 runs (174 atoms): 486 to 856 s each on 16 vCPUs (AMD EPYC, Intel Xeon)."]}